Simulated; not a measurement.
{"formula": "Sr2(BO3)Br", "space_group": "P-3m1", "property": "relaxed structure and formation energy", "method": {"name": "r²SCAN", "program": "dft", "known_error": "On oxides and halides in our tests, it missed measured formation enthalpies by 0.07 eV per atom and volumes by 1% on average. Its competing phases and elements may have used any of our builds. Put on one zero, their energies agreed within 0.13 meV per atom in nine of ten, but about one magnetic run in fifty ended in another state."}, "notes": ["A learned potential took the relaxation's first steps, and DFT finished it. No distortion of lower symmetry was looked for, except any that an order of spins or orbitals brings, so the crystal may be unstable against one.", "The hull is built from a list of measured and predicted phases of these elements, in the same method. Most of those were relaxed by a learned potential and then loosely by DFT, which in a few left the potential's cell as it was.", "A label such as Sr1 counts that element's sites, in the structure's order.", "Our list of phases has no other structure of this formula, so none was compared.", "The gap in r²SCAN is typically 20 to 30% too narrow, by our tests."], "structure": {"cell": {"a": 5.305, "c": 10.413}, "sites": [["Sr", "2d", "1/3", "2/3", 0.0713], ["Sr", "2d", "1/3", "2/3", 0.7048], ["B", "2c", 0, 0, 0.1318], ["O", "6i", 0.1503, 0.8497, 0.8693], ["Br", "2d", "1/3", "2/3", 0.3864]], "relaxed_in": "r²SCAN", "before_relaxation": {"source": "a guess, made by putting other elements into another crystal's structure, and relaxing or resizing it with learned potentials", "space_group": "P-3m1", "cell": {"a": 5.297, "c": 10.454}, "sites": [["Sr", "2d", "1/3", "2/3", 0.0702], ["Sr", "2d", "1/3", "2/3", 0.7052], ["B", "2c", 0, 0, 0.1304], ["O", "6i", 0.1506, 0.8494, 0.8702], ["Br", "2d", "1/3", "2/3", 0.3868]]}}, "values": {"formation_energy_eV_per_atom": -2.971, "energy_above_hull_meV_per_atom": 0, "cohesive_energy_eV_per_atom": 5.78, "band_gap_eV": 3.79, "gap_is_direct": true, "least_direct_gap_eV": 3.79, "density_g_per_cm3": 4.11, "volume_Å3_per_atom": 18.13, "magnetic_order": "none", "dimensions_of_bonding": 3, "is_polar": false, "nearest_neighbours_Å": {"B–O": 1.38, "Sr–O": 2.4, "Sr–Br": 3.21}, "neighbours": {"Sr1": "9 O (3 at 2.69 and 6 at 2.73 Å) and 1 Br at 3.28 Å", "Sr2": "3 O at 2.40 Å and 4 Br (3 at 3.21 and 1 at 3.31 Å)", "B": "3 O at 1.38 Å", "O": "1 B at 1.38 Å and 4 Sr (1 at 2.40, 1 at 2.69 and 2 at 2.73 Å)", "Br": "5 Sr (3 at 3.21, 1 at 3.28 and 1 at 3.31 Å)"}, "shortest_distances_of_other_pairs_Å": {"Sr–B": 3.13, "Sr–Sr": 3.4}, "lowest_mixture_of_other_formulas": [{"formula": "Sr3(BO3)2", "space_group": "R-3c", "share_of_atoms": 0.786, "formation_energy_eV_per_atom": -3.097, "structure_is_from": "the Materials Project"}, {"formula": "SrBr2", "space_group": "Pnma", "share_of_atoms": 0.214, "formation_energy_eV_per_atom": -2.42, "structure_is_from": "the Materials Project"}], "energy_above_that_mixture_meV_per_atom": -19}, "notes_on_the_results": {"notes": ["Through its 9 O and 1 Br, Sr1 shares faces with 7 Sr, edges with 3 B, and corners with 7 Sr and 3 B. Through its 3 O and 4 Br, Sr2 shares faces with 4 Sr, edges with 3 Sr, and corners with 7 Sr and 3 B. Through its 3 O, B shares edges with 3 Sr, and corners with 6 Sr.", "The formation energy is relative to fcc Sr (ferromagnetic in r²SCAN, unlike the real metal; the moments lower that metal by about 8 meV per Sr atom), α-rhombohedral B, O₂ molecules and solid Br₂.", "The relaxed crystal is itself among the listed phases, one built by analogy with a form of Ba₂BO₃Br.", "No moments survive from a start with parallel spins.", "The band gap is direct, at Γ."]}, "run_times": {"relaxation_and_ground_state": ["The learned potential PET-MAD, first guess at the structure, which DFT may not use (14 atoms): 12 s on 4 vCPUs (AMD EPYC).", "r²SCAN single point, 2 runs (14 atoms): 8 s (75 k-points, spin-polarised) and 25 s (196 k-points) on 4 vCPUs.", "r²SCAN relaxation (14 atoms, 75 k-points, 5 steps): 11 s on 4 vCPUs (AMD EPYC).", "r²SCAN single point with band energies, 2 runs (14 atoms, 75 k-points): 6 s (bands at 10 k-points) and 21 s (bands at 52 k-points) on 4 vCPUs.", "Together these used 5.5 vCPU-minutes."]}}